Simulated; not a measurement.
{"formula": "IrVO5", "space_group": "C2/c", "property": "dielectric response", "method": {"name": "PBEsol+U (U = 2.5 eV on Ir and 2.4 eV on V) perturbation theory, at 0 K", "program": "dft", "known_error": "In our tests of PBEsol on magnetic insulators, nearly all with a U, the electronic permittivity was typically 17% above the measured one (17 crystals, whose mean errors ran from 5 to 40%), and the static one typically 15% off, mostly too high, and at worst by about 43% (19, many measured at room temperature), but no tested crystal had a moment on a 4d or 5d metal."}, "notes": ["HSE06, or a U, can also open a gap in a crystal that is really a metal, and an insulator's response then doesn't apply to it.", "The remaining notes are on the crystal's structure and ground state.", "Without a U, r²SCAN can turn an insulating oxide or halide with moments into a metal.", "r²SCAN can give a metal moments that are too large, or that the real one lacks, and can choose the wrong order."], "caution": "The crystal's structure or ground state is in some doubt; see the notes after the results.", "structure": {"cell": {"a": 7.637, "b": 7.628, "c": 7.215, "beta": 119.27}, "sites": [["Ir", "4a", 0, 0, 0], ["V", "4e", 0, 0.3844, 0.25], ["O", "4e", 0, 0.9535, 0.25], ["O", "8f", 0.0161, 0.2506, 0.4469], ["O", "8f", 0.2065, 0.4809, 0.844]], "relaxed_in": "r²SCAN", "starting_structure": "a calculated one from the Alexandria database"}, "values": {"static_permittivity": null, "electronic_permittivity": null, "ionic_permittivity": null, "refractive_index": null, "principal_refractive_indices": null, "birefringence": null, "reflectance_below_the_gap": null, "electronic_polarisability_Å3_per_formula_unit": null, "static_permittivity_tensor": null, "electronic_permittivity_tensor": null, "born_charges_e": null, "infrared_active_frequencies_cm-1": null, "permittivity_that_each_adds": null, "other_optical_frequencies_cm-1": null, "highest_polar_longitudinal_frequency_cm-1": null}, "ground_state": {"method": "r²SCAN", "program": "dft", "energy_above_hull_meV_per_atom": 64, "magnetic_order": "antiferromagnetic"}, "notes_on_the_results": {"notes": ["No permittivity is given. In r²SCAN the gap is under 0.3 eV, so the crystal was relaxed again in PBEsol+U, with a U of 2.5 eV on Ir and 2.4 eV on V. These results are for that crystal, and the structure that is given is the one from which it began. The new cell is 1.4% larger, and its gap on the k-mesh is 0.01 eV. In PBEsol+U the crystal has no gap, so it screens a steady field completely.", "The crystal has no gap in r²SCAN, and a separate run found one of 1.26 eV in HSE06. In our tests on eight semiconductors of Ru or Ir, HSE06's gaps were 0.3 eV wider than measured on average, and r²SCAN's were the nearer in six. That gap is without spin–orbit coupling, which could narrow or close it.", "The remaining notes are on the crystal's structure and ground state.", "The moments vanish in a run with spin–orbit coupling, so the magnetic order that is given may exist only without it."]}, "run_times": {"this_property": ["r²SCAN+U single point (14 atoms, 45 k-points, spin-polarised): 24 s on 4 vCPUs (AMD EPYC).", "r²SCAN+U single point, 2 runs (14 atoms, spin-polarised): 30 s (256 k-points) and 39 s (512 k-points) on 16 vCPUs (AMD EPYC).", "r²SCAN+U relaxation, 2 runs (14 atoms, spin-polarised, 5 steps): 19 s (100 k-points) and 79 s (512 k-points) on 16 vCPUs (AMD EPYC).", "PBEsol+U single point, 10 runs (14 atoms, spin-polarised): from 11 s (32 k-points, light settings) to 23 s (45 k-points) on 4 vCPUs (AMD EPYC), summing to 2.9 min.", "PBEsol+U single point, 2 runs (14 atoms, spin-polarised): 24 s (256 k-points) and 35 s (512 k-points) on 16 vCPUs (AMD EPYC).", "PBEsol+U search for the lowest filling of the orbitals, 2 runs (14 atoms, 18 k-points, spin-polarised, light settings): 8 to 13 s each on 4 vCPUs (AMD EPYC).", "PBEsol+U relaxation, 2 runs (14 atoms, spin-polarised): 22 s (100 k-points, 6 steps) and 67 s (512 k-points, 5 steps) on 16 vCPUs (AMD EPYC).", "PBEsol+U single point with band energies, 2 runs (14 atoms, 512 k-points, spin-polarised): 29 s (bands at 44 k-points) and 74 s (bands at 580 k-points) on 16 vCPUs (AMD EPYC).", "Together these used 2.1 vCPU-hours."]}}